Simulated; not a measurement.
{"material": "Mo(110) on Ru-ended RuSi(111) (caesium chloride structure)", "family": "metal films on silicides and a germanide", "design": {"metal": "Mo(110)", "substrate": "RuSi(111):Ru"}, "interface": "Mo(110) on Ru-ended RuSi(111) (caesium chloride structure)", "metal_structure": "bcc", "model": "A clean film on a clean face, at 0 K. It is strained to a common cell with at least six of its atoms to a layer, and never to a smaller one or a multiple of that, even where the two lattices match, so it usually meets the face at many different sites. The work of adhesion is the work to part them, or twice the metal's surface energy if that is less. The contact angle follows from it by the Young–Dupré equation.", "method": "r²SCAN+rVV10 with PAW at 450 eV, in the DFT code. The learned potential PET-MAD searched for the face's reconstruction and the film's placing, and DFT relaxed the lowest that it found, with the ceramic's lower half held and the film's outer layers rigid. There is no dipole correction. Each material's crystal and surface energy, and an insulator's band edges, were calculated once beforehand, and aren't among this design's timed runs.", "check_against_measurements": {"summary": "No measurement of wetting was found for these crystals, so the values are unchecked. On insulating oxides and halides, the same method's changes were 0.73 J/m² off, against 0.84 for predicting none.", "properties": {}}, "warnings": ["This face's ending names its highest atoms, or an ionic crystal's highest cation, which needn't make up its whole outer plane."], "work_of_adhesion_J_per_m2": 4.39, "work_to_part_J_per_m2": 4.39, "work_to_part_before_sides_relax_J_per_m2": 4.84, "work_to_part_by_PET_MAD_J_per_m2": 3.84, "given_back_as_sides_relax_J_per_m2": {"film": 0.17, "ceramic": 0.28}, "contact_angle_degrees": 72, "metal_surface_energy_J_per_m2": 3.37, "ceramic_surface_energy_mean_of_both_faces_J_per_m2": 2.55, "first_layer_above_highest_ceramic_atom_angstrom": 2.04, "first_layer_to_nearest_ceramic_atom": {"Mo–Ru": {"least_angstrom": 2.39, "mean_angstrom": 2.63, "film_atoms": 8, "film_atoms_near_the_least": 4, "near_means_within_angstrom": 0.35}, "Mo–Si": {"least_angstrom": 2.67, "mean_angstrom": 2.83, "film_atoms": 8, "film_atoms_near_the_least": 8, "near_means_within_angstrom": 0.35}}, "in_the_top_angstrom_of_a_cell_of_the_bare_face": "1 Ru and 1 Si", "area_angstrom2": 58.6, "film_principal_strains": [0.0521, -0.0037], "angle_as_laid_between_film_shortest_in_plane_bond_and_face_shortest_repeat_degrees": 8.9, "k_mesh": [4, 3, 1], "crystals": ["RuSi is indexed in Pm-3m, with a = 2.908 Å, as DFT relaxed it. It started from the Materials Project's entry mp-381, which PET-MAD relaxed first."], "structure_relaxed_by_PET_MAD": {"cell_angstrom": [[0.0, 7.123, 0.0], [-8.225, 0.0, 0.0], [0.0, 0.0, 26.987]], "elements": ["Ru", "Ru", "Ru", "Ru", "Si", "Si", "Si", "Si", "Ru", "Ru", "Ru", "Ru", "Si", "Si", "Si", "Si", "Ru", "Ru", "Ru", "Ru", "Si", "Si", "Si", "Si", "Ru", "Ru", "Ru", "Ru", "Si", "Si", "Si", "Si", "Ru", "Ru", "Ru", "Ru", "Si", "Si", "Si", "Si", "Mo", "Mo", "Mo", "Mo", "Mo", "Mo", "Mo", "Mo", "Mo", "Mo", "Mo", "Mo", "Mo", "Mo", "Mo", "Mo", "Mo", "Mo", "Mo", "Mo", "Mo", "Mo", "Mo", "Mo", "Mo", "Mo", "Mo", "Mo", "Mo", "Mo", "Mo", "Mo"], "positions_angstrom": [[0.096, 4.812, 12.85], [-2.15, 1.119, 12.842], [-3.981, 4.859, 12.833], [-6.345, 1.166, 12.851], [-4.256, 0.074, 12.39], [-6.033, 3.579, 12.639], [-0.101, -0.001, 12.146], [-1.978, 3.514, 12.433], [-2.009, 5.888, 11.177], [-4.143, 2.39, 11.258], [-6.107, 5.93, 11.236], [-0.072, 2.406, 11.222], [0.01, 4.739, 10.43], [-2.062, 1.198, 10.42], [-4.129, 4.723, 10.412], [-6.151, 1.2, 10.443], [-4.101, 0.01, 9.583], [-6.181, 3.558, 9.562], [0.028, 0.01, 9.586], [-2.079, 3.549, 9.546], [-2.056, 5.936, 8.771], [-4.113, 2.374, 8.771], [-6.169, 5.936, 8.771], [0.0, 2.374, 8.771], [-8.225, 4.749, 7.965], [-2.056, 1.187, 7.965], [-4.113, 4.749, 7.965], [-6.169, 1.187, 7.965], [-4.112, 7.123, 7.002], [-6.169, 3.562, 7.002], [-8.225, 7.123, 7.002], [-2.056, 3.562, 7.002], [-2.056, 5.936, 6.351], [-4.112, 2.374, 6.351], [-6.169, 5.936, 6.351], [-8.225, 2.374, 6.351], [-8.225, 4.749, 5.5], [-2.056, 1.187, 5.5], [-4.112, 4.749, 5.5], [-6.169, 1.187, 5.5], [-4.238, 10.915, 14.993], [-5.115, 8.33, 14.939], [-6.24, 5.645, 14.722], [-7.3, 10.085, 14.922], [-8.268, 7.394, 14.822], [-9.442, 4.689, 14.902], [-10.319, 9.23, 15.023], [-3.172, 6.552, 14.894], [-2.659, 4.307, 17.102], [-3.68, 8.724, 17.118], [-4.713, 6.055, 17.026], [-5.777, 10.527, 17.046], [-6.761, 7.821, 17.015], [-7.787, 5.198, 17.014], [-8.792, 9.634, 17.078], [-9.843, 6.959, 17.048], [-4.198, 10.967, 19.264], [-5.227, 8.296, 19.264], [-6.255, 5.625, 19.264], [-7.283, 10.077, 19.264], [-8.311, 7.406, 19.264], [-9.339, 4.734, 19.264], [-10.368, 9.186, 19.264], [-3.17, 6.515, 19.264], [-2.656, 4.289, 21.487], [-3.684, 8.741, 21.487], [-4.712, 6.07, 21.487], [-5.741, 10.522, 21.487], [-6.769, 7.851, 21.487], [-7.797, 5.179, 21.487], [-8.825, 9.632, 21.487], [-9.853, 6.96, 21.487]]}, "structure_relaxed_by_DFT": {"cell_angstrom": [[0.0, 7.123, 0.0], [-8.225, 0.0, 0.0], [0.0, 0.0, 26.987]], "elements": ["Ru", "Ru", "Ru", "Ru", "Si", "Si", "Si", "Si", "Ru", "Ru", "Ru", "Ru", "Si", "Si", "Si", "Si", "Ru", "Ru", "Ru", "Ru", "Si", "Si", "Si", "Si", "Ru", "Ru", "Ru", "Ru", "Si", "Si", "Si", "Si", "Ru", "Ru", "Ru", "Ru", "Si", "Si", "Si", "Si", "Mo", "Mo", "Mo", "Mo", "Mo", "Mo", "Mo", "Mo", "Mo", "Mo", "Mo", "Mo", "Mo", "Mo", "Mo", "Mo", "Mo", "Mo", "Mo", "Mo", "Mo", "Mo", "Mo", "Mo", "Mo", "Mo", "Mo", "Mo", "Mo", "Mo", "Mo", "Mo"], "positions_angstrom": [[0.106, 4.766, 12.834], [-2.17, 1.082, 12.802], [-3.965, 4.885, 12.812], [-6.386, 1.174, 12.839], [-4.305, 0.098, 12.43], [-5.999, 3.582, 12.631], [-0.096, -0.035, 12.119], [-1.991, 3.503, 12.38], [-1.979, 5.858, 11.157], [-4.143, 2.406, 11.25], [-6.115, 5.944, 11.226], [-0.085, 2.399, 11.202], [0.028, 4.73, 10.411], [-2.058, 1.194, 10.389], [-4.129, 4.728, 10.398], [-6.151, 1.208, 10.43], [-4.095, 0.021, 9.599], [-6.186, 3.555, 9.545], [0.042, 0.016, 9.592], [-2.092, 3.54, 9.522], [-2.056, 5.936, 8.771], [-4.113, 2.374, 8.771], [-6.169, 5.936, 8.771], [0.0, 2.374, 8.771], [-8.225, 4.749, 7.965], [-2.056, 1.187, 7.965], [-4.113, 4.749, 7.965], [-6.169, 1.187, 7.965], [-4.112, 7.123, 7.002], [-6.169, 3.562, 7.002], [-8.225, 7.123, 7.002], [-2.056, 3.562, 7.002], [-2.056, 5.936, 6.351], [-4.112, 2.374, 6.351], [-6.169, 5.936, 6.351], [-8.225, 2.374, 6.351], [-8.225, 4.749, 5.5], [-2.056, 1.187, 5.5], [-4.112, 4.749, 5.5], [-6.169, 1.187, 5.5], [-4.246, 10.903, 14.974], [-5.117, 8.308, 14.945], [-6.225, 5.614, 14.71], [-7.274, 10.065, 14.902], [-8.299, 7.378, 14.773], [-9.449, 4.702, 14.876], [-10.295, 9.227, 14.964], [-3.166, 6.55, 14.876], [-2.667, 4.294, 17.075], [-3.66, 8.721, 17.086], [-4.711, 6.039, 17.003], [-5.768, 10.52, 17.044], [-6.743, 7.81, 16.992], [-7.793, 5.198, 16.984], [-8.801, 9.628, 17.048], [-9.836, 6.962, 17.021], [-4.192, 10.958, 19.209], [-5.22, 8.287, 19.209], [-6.248, 5.616, 19.209], [-7.276, 10.068, 19.209], [-8.304, 7.396, 19.209], [-9.333, 4.725, 19.209], [-10.361, 9.177, 19.209], [-3.164, 6.506, 19.209], [-2.65, 4.28, 21.432], [-3.678, 8.732, 21.432], [-4.706, 6.061, 21.432], [-5.734, 10.513, 21.432], [-6.762, 7.842, 21.432], [-7.79, 5.17, 21.432], [-8.819, 9.622, 21.432], [-9.847, 6.951, 21.432]]}, "run_times": ["search of a film's placings with PET-MAD (72 atoms): 55 s on 16 vCPUs (AMD EPYC).", "r²SCAN+rVV10 relaxation of a slab, 5 runs (32 to 72 atoms): 27 to 454 s each on 16 vCPUs (AMD EPYC, Intel Xeon)."]}